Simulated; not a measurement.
{"formula": "CdS", "space_group": "F-43m", "property": "core-level shift in X-ray photoemission", "of": {"line": "S 2p", "reference": "2H-TaS₂, in space group 194"}, "method": {"name": "r²SCAN without spin–orbit coupling, with a core electron taken out of one atom in a supercell of 32 atoms, and the valence electrons relaxed (ΔSCF). Our own script subtracts the reference crystal's result", "program": "VASP 6.6.1, with our DFT code and pydefect 0.10.1 for a charged supercell's images", "known_error": "In our tests on 31 lines of mostly covalent crystals with a gap and no oxygen or halogen, it missed the measured shifts by 0.3 eV on average, usually too high, and by about 0.9 in diamond, AlN and ZnS, while in ionic oxides most shifts were about 1 eV too high."}, "notes": ["The hole leaves the supercell charged. The screening part includes a correction of +0.41 eV for its periodic images, with the electrons' permittivity of 5.5 that our DFT code gives in r²SCAN.", "Counted from the valence band's top, as the known error's measurements of such crystals are too, a shift tells as much of that top as of the atom's charge. Counted from the Fermi level, as most spectra are, the line would lie higher by up to that top's real distance from the conduction band. The top is r²SCAN's, whose error differs between kinds of state, so a small shift between two crystals with unlike tops may be the functional's.", "A positive shift is a higher binding energy than the reference's. The initial-state part is from the level's depth in the ground state, and the screening part is positive where the hole is screened less well than in the reference. Satellites, vibrations and surfaces are left out.", "The level's depth is from the crystal's own cell, and the screening part from two runs of the supercell with the same settings, with the hole and without. There the hole's atom is a species of its own, and the others may have softer PAW files.", "The reference was calculated at its measured structure.", "The remaining notes are on the crystal's structure and ground state.", "The gap in r²SCAN is typically 20 to 30% too narrow, by our tests."], "values": {"binding_energy_from_the_valence_band_top_eV": 160.53, "binding_energy_shift_eV": -0.28, "initial_state_part_eV": -0.84, "screening_part_eV": 0.55, "counted_from": "the valence band's top", "reference_counted_from": "the Fermi level"}, "structure": {"cell": {"a": 5.878}, "sites": [["Cd", "4a", 0, 0, 0], ["S", "4c", 0.25, 0.25, 0.25]], "relaxed_in": "r²SCAN", "starting_structure": "a measured one from the Crystallography Open Database"}, "ground_state": {"method": "r²SCAN", "program": "our DFT code", "energy_above_hull_meV_per_atom": 0, "magnetic_order": "none"}, "run_times": {"this_property": ["Our DFT code, r²SCAN DFPT permittivity and Born charges with their ground state (2 atoms, 7×7×7 k-mesh, 9×9×9 k-mesh for the density and further k-points of its own for the field's response): 9 s on 4 vCPUs (AMD EPYC).", "pydefect, image-charge correction: 1 s on 4 vCPUs (AMD EPYC).", "Its runs, timed or not, include those on its reference."]}}